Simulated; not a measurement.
{"formula": "ScAl3Ge3", "space_group": "R-3", "property": "relaxed structure and formation energy", "method": {"name": "r²SCAN", "program": "dft", "known_error": "On alloys and other crystals with few anions or none in our tests, it missed measured formation enthalpies by 0.05 eV per atom and volumes by 1.5% on average. Its competing phases and elements may have used any of our builds. Put on one zero, their energies agreed within 0.13 meV per atom in nine of ten, but about one magnetic run in fifty ended in another state."}, "notes": ["A learned potential took the relaxation's first steps, and DFT finished it. No distortion of lower symmetry was looked for, except any that an order of spins or orbitals brings, so the crystal may be unstable against one.", "The hull is built from a list of measured and predicted phases of these elements, in the same method. Most of those were relaxed by a learned potential and then loosely by DFT, which in a few left the potential's cell as it was.", "In our tests the cohesive energies of 22 transition metals missed by 0.4 eV per atom on average, and a compound carries its elements' errors in proportion.", "The states at the Fermi level are averaged over about 0.1 eV.", "The formation energy is relative to hcp Sc (ferromagnetic in r²SCAN, unlike the real metal; the moments lower that metal by about 40 meV per Sc atom), fcc Al and diamond Ge.", "Our list of phases has no other structure of this formula, so none was compared."], "structure": {"cell": {"a": 7.097, "c": 19.685}, "sites": [["Sc", "6c", 0, 0, 0.1664], ["Al", "18f", 0.0007, 0.3375, 0.2875], ["Ge", "18f", -0.001, 0.3311, 0.755]], "relaxed_in": "r²SCAN", "before_relaxation": {"source": "a guess, made by putting other elements into another crystal's structure, and relaxing or resizing it with learned potentials", "space_group": "R-3", "cell": {"a": 7.137, "c": 19.537}, "sites": [["Sc", "6c", 0, 0, 0.1649], ["Al", "18f", 0.0034, 0.3407, 0.2864], ["Ge", "18f", 0.0019, 0.3295, 0.7539]]}}, "values": {"formation_energy_eV_per_atom": -0.28, "energy_above_hull_meV_per_atom": 0, "cohesive_energy_eV_per_atom": 4.06, "band_gap_eV": 0.0, "states_at_fermi_level_per_eV_per_atom": 0.16, "unenhanced_sommerfeld_coefficient_mJ_per_K2_per_mol_of_atoms": 0.37, "density_g_per_cm3": 3.99, "volume_Å3_per_atom": 20.44, "magnetic_order": "none", "dimensions_of_bonding": 3, "is_polar": false, "nearest_neighbours_Å": {"Al–Ge": 2.5, "Sc–Ge": 2.82}, "neighbours": {"Sc": "6 Ge (3 at 2.82 and 3 at 2.83 Å) and 6 Al (3 at 3.34 and 3 at 3.38 Å)", "Al": "4 Ge at 2.50 to 2.64 Å, 3 Al (2 at 2.97 and 1 at 2.99 Å) and 2 Sc at 3.34 and 3.38 Å", "Ge": "4 Al at 2.50 to 2.64 Å and 2 Sc at 2.82 and 2.83 Å"}, "shortest_distances_of_other_pairs_Å": {"Ge–Ge": 3.89}, "lowest_mixture_of_other_formulas": [{"formula": "ScAl3", "space_group": "Pm-3m", "share_of_atoms": 0.571, "formation_energy_eV_per_atom": -0.481, "structure_is_from": "the Materials Project"}, {"formula": "Ge", "share_of_atoms": 0.429}], "energy_above_that_mixture_meV_per_atom": -5}, "notes_on_the_results": {"notes": ["The relaxed crystal is itself among the listed phases, one built by analogy with a form of TmAl₃Ge₃.", "No moments survive from a start with parallel spins.", "Its electrons could fill whole bands, but these overlap the next by at least 0.73 eV."]}, "run_times": {"relaxation_and_ground_state": ["The learned potential PET-MAD, first guess at the structure, which DFT may not use (14 atoms): 12 s on 4 vCPUs (AMD EPYC).", "r²SCAN single point, 2 runs (14 atoms): 9 s (5×5×5 k-mesh, light settings) and 17 s (50 k-points, spin-polarised) on 4 vCPUs (AMD EPYC).", "r²SCAN single point, 2 runs (14 atoms): 7 s (7×7×7 k-mesh) and 7 s (5×5×5 k-mesh, spin-polarised, light settings) on 16 vCPUs (AMD EPYC).", "r²SCAN relaxation (14 atoms, 162 k-points, 5 steps): 11 s on 16 vCPUs (AMD EPYC).", "r²SCAN single point with band energies (14 atoms, 196 k-points, bands at 138 k-points): 12 s on 16 vCPUs (AMD EPYC).", "Together these used 12 vCPU-minutes."]}}